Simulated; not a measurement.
{"fragment": "O3", "formula": "O3", "covered_by": "Me-amd*, 5 in the cell, or 3.1 a nm²", "abbreviations": {"Me-amd": "N,N'-dimethylacetamidinate, C4H9N2"}, "face": "Ru(0001)", "about": "Part of a network of reactions for the thermal atomic layer deposition of Ru on itself. The slab was cut from the crystal at rev-vdW-DF2's lattice (a = 2.711, c = 4.276 Å), and is 6.4 Å thick, with its lowest 50% of atoms held. In rev-vdW-DF2's tests of this slab with Cl, CO and an adatom, a finer k-mesh than the energies' moved an energy of adsorption by up to 0.01 eV (0.5%), a wider cell (where the site was the same) by 0.01 eV (0.6%), and more held layers by 0.07 eV (3.3%), where the percentages are of those energies' mean size.", "method": "Plane-wave PAW DFT in our DFT code. rev-vdW-DF2 made the structures and vibrations, from starts that learned potentials proposed, and r²SCAN+rVV10, optB88-vdW and RPBE are single points on those structures. optB88-vdW is close kin to rev-vdW-DF2, so their agreement shows little. RPBE has no dispersion, so it binds large fragments too weakly, to the slab and to each other. A star marks what is adsorbed. Energies are electronic, with no zero-point energy unless they say so. PET-MAD ran with D3 dispersion. The slab is Ru100, with its lowest 50 atoms held, in a cell of 1.59 nm² by 25 Å, with a dipole correction. Its k-mesh is 2×2 shifted for structures and 3×3 shifted for energies, which are extrapolated from a Gaussian smearing of 0.2 eV. Each energy had a search for lower electronic states. rev-vdW-DF2's also tested for a magnet, and the other methods have spin only where it found one. In a bond or a structure the slab's atoms are marked (s) and the layer's (l), and z is from the slab's highest atom under the layer alone. Atoms count as bonded within 1.22 times the sum of their covalent radii plus 0.1 Å, and hollows of different stacking aren't told apart. Wavenumbers are with the slab held still, so by the reduced mass the stretch of a bond to one of its atoms is too low, by up to about half where that atom is much the lighter. The layer is held still too, so the stretch of a heavy atom's bond to one of its light atoms can be several times too low. The layer's copies are spectators, and whatever the equation names is added to them. Every structure has that same count, which stay whole on the slab but are arranged anew, and its energy is taken against the layer alone, as its own search arranged it, which needn't be the lowest way. What is added can squeeze the spectators into the rest of a small cell, which can cost more than on a wide face at this coverage. Only a metal atom that is added, bare or in a complex, may bond to spectators, and not if one of its ligands is their like. Any other bond to one counts as another species, and so as another step. Whether such a layer would form, or last at a process's temperature, isn't tested here.", "the_layer_alone_in_rev-vdW-DF2": {"copies_by_their_bonds": {"N to 1 Ru (×2)": 3, "N to 1 Ru; N to 2 Ru": 2}}, "known_errors": ["Against 9 binding energies of H, O and small molecules on Ru, Rh and Ir, derived from measurements, the mean absolute error was 0.33 eV (29% of the mean size) in rev-vdW-DF2, 0.49 (43%) in r²SCAN+rVV10, 0.33 (29%) in optB88-vdW and 0.29 (25%) in RPBE. In rev-vdW-DF2, all of them were too strong. RPBE's error is mostly that of NH₃ and two alkanes, which it binds too weakly or not at all. In rev-vdW-DF2, 7 differences between them of over 0.2 eV (0.61 on average) were 25% off, and 100% had the right sign. So rev-vdW-DF2 missed our pass mark (0.2 eV and 25%, with differences under 50% off and 85% right in sign). Trends between faces are barely tested. No measured case had a halogen, a precursor or a large ligand, or was on Mo or a compound.", "That check is of clean faces. Among spectators only two values were checked, water's binding among O on Ru and CO's barrier to burning among O on Rh (with 0.44 of a layer, against the measured 0.5), and the mean absolute error was 0.18 eV (20% of the mean size) in rev-vdW-DF2, 0.33 (37%) in r²SCAN+rVV10, 0.18 (21%) in optB88-vdW and 0.27 (30%) in RPBE. These are too few for a pass.", "A lower arrangement may exist. A fragment that is no step's reactant has seldom had such a start.", "Of 161 random states and tops on covered faces, a search twice as long from another seed found one lower by over 0.1 eV for 29 (18%), by 1.12 eV at most, and only a higher one for 25. It found one for 1 of the 2 that had none.", "In 14 random cases with no spin in the narrower cells, VASP's r²SCAN+rVV10 gave the saddles' heights over their two ends within 0.008 eV of this program's on average (1.0% of their mean size), and 0.04 eV at worst."], "search": "The learned potential PET-MAD relaxed 56 starts, and then 48 changes to the lowest. The starts brought the free molecule down onto the layer or into a hole in it, or took its poses from the clean face, so a lower form may lie behind a barrier. Some were set aside, as it broke up (33 starts); a spectator broke up (1 start). Another learned potential relaxed the lowest again. DFT relaxed 5 of the proposed structures.", "reaction": "O3(g) → O3*", "its_energy_eV": {"covered": {"rev-vdW-DF2": -1.7, "r²SCAN+rVV10": -1.94, "optB88-vdW": -1.85, "RPBE": -1.22, "range": "0.72 eV, 43% of their mean size (0.24 eV without RPBE)", "signs": "agree"}}, "entrance": "PET-MAD pressed the molecule through the layer onto the slab and lifted it off in several ways, and DFT relaxed only the highest point of the lowest one or two, with the height of its centre held and springs that keep its bonds from stretching far, which can raise it. A point whose layer then moved by over 0.8 Å is passed over, so the easiest way in may be lower. It lay 6.5 Å from the slab, and at -1.28 eV against the free molecule in rev-vdW-DF2. So no clear barrier over the gas was seen, but the potential may hide one further in.", "in_rev-vdW-DF2": {"bonded": "it lies clear of the slab", "bonds_to_the_slab_Å": "none, and the nearest contact is 4.77 Å", "own_bonds_Å": {"O1–O2": 1.33, "O2–O3": 1.38}, "bader_charge_e": -0.79, "bader_charges_e": {"O1": -0.36, "O2": 0.04, "O3": -0.47}, "work_function_eV": {"the_layer_alone": 2.63, "with_it": 3.82}, "moment_of_the_cell_μB": 0.9, "wavenumbers_cm-1": "44 60 69 81 117 127 579 767 983", "to_the_nearest_spectators_Å": ["O3–H(l) 2.08", "O3–H(l) 2.20", "O3–H(l) 2.24"], "structure_Å": "O1 0.00 0.00 5.08; O2 -1.11 0.62 5.49; O3 -2.14 0.62 4.57; H(l) -3.97 1.57 4.35; H(l) -2.62 -1.51 4.28; H(l) -0.82 1.52 2.99"}, "notes": ["On the clean face it relaxed to O2* + O*.", "Some of the clean face's values are from a cell of another width."], "doubts": ["Some of these results are doubtful; see the notes after them."], "notes_on_the_results": {"doubts": ["O3* has no bond to the surface, but a Bader charge of -0.79 e in rev-vdW-DF2. The energy of such a transfer of charge depends on the cell's area, and these functionals tend to overstate it.", "In rev-vdW-DF2 4 of 5 starts of O3* didn't stay as they were. The lowest of those became O2* + O*, 4.68 eV below the given state, which may be short-lived.", "On PET-MAD 34 of 56 starts of O3* broke up, so it may split where it reaches the slab, as most of those starts put it in a ready hole in the layer. Its state is only the lowest that stayed whole."]}, "run_times": ["a search for a fragment's layers with the learned potential PET-MAD (220 atoms): 5,787 s on 16 vCPUs (AMD EPYC).", "anneals by molecular dynamics, and relaxations with a learned potential, and not DFT (175 atoms): 136 s on one shared H100.", "relaxations with a learned potential, and not DFT, 2 runs (175 to 178 atoms): 2 to 3 s each on one shared H100.", "rev-vdW-DF2 relaxation of a slab in our DFT code, 10 runs (175 to 178 atoms): 212 to 1,605 s each on 16 vCPUs (AMD EPYC, Intel Xeon).", "rev-vdW-DF2 single point on a slab in our DFT code, with a search for lower electronic states, 4 runs (175 to 178 atoms): 58 to 1,920 s each on 16 vCPUs (AMD EPYC).", "a search for a fragment's poses with the learned potential PET-MAD (103 atoms): 929 s on 16 vCPUs (AMD EPYC).", "a search for a fragment's poses among spectators with the learned potential PET-MAD (178 atoms): 2,782 s on 16 vCPUs (Intel Xeon).", "r²SCAN+rVV10 single point on a slab in our DFT code, with a search for lower electronic states, 2 runs (175 atoms): 311 to 572 s each on 16 vCPUs (AMD EPYC).", "optB88-vdW single point on a slab in our DFT code, with a search for lower electronic states, 2 runs (175 atoms): 117 to 197 s each on 16 vCPUs (AMD EPYC).", "RPBE single point on a slab in our DFT code, with a search for lower electronic states, 2 runs (175 atoms): 86 to 417 s each on 16 vCPUs (AMD EPYC, Intel Xeon).", "rev-vdW-DF2 force constants of an adsorbate by finite differences in our DFT code (178 atoms): 1,384 s on 16 vCPUs (AMD EPYC).", "rev-vdW-DF2 single point on a slab in our DFT code, with a search for lower electronic states, 3 runs (175 to 178 atoms): 616 to 1,927 s each on 32 vCPUs (AMD EPYC, Intel Xeon).", "r²SCAN+rVV10 single point on a slab in our DFT code, with a search for lower electronic states, 2 runs (178 atoms): 598 to 689 s each on 32 vCPUs (AMD EPYC).", "optB88-vdW single point on a slab in our DFT code, with a search for lower electronic states, 2 runs (178 atoms): 422 to 471 s each on 32 vCPUs (AMD EPYC).", "RPBE single point on a slab in our DFT code, with a search for lower electronic states, 2 runs (178 atoms): 424 to 784 s each on 32 vCPUs (Intel Xeon).", "rev-vdW-DF2 relaxation with a molecule's height held in our DFT code, with the learned potential PET-MAD choosing the steps, 2 runs (178 atoms): 257 to 753 s each on 16 vCPUs (AMD EPYC).", "a run of our DFT code that needed more memory, 2 runs (175 to 178 atoms): 310 to 762 s each on 16 vCPUs (AMD EPYC, Intel Xeon)."]}